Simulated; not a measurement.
{"formula": "CoRu4Al5", "space_group": "P4/mmm", "property": "magnetocrystalline anisotropy and orbital moments", "method": {"name": "r²SCAN with spin–orbit coupling, in the projected form, by second variation, summed by tetrahedra", "program": "dft", "known_error": "On 20 ferromagnetic metals in our tests, given their measured structures and orders, it had the measured easy direction for 16 and the anisotropy constant within a factor of two for 10, but another order can reverse its sign. r²SCAN has no unique form for spins that can tilt. On 60 random magnets with small cells, in the DFT code but with smearing, older PAW data and coarser k-meshes, the spin–orbit part in its multicollinear form, which we trust less, differed from the projected form's by a median of 21%, and had the other sign for 6. In the projected form, second variation came within 10% of self-consistent runs for 56 of the 58 of those that had both."}, "notes": ["In the calculated order, spins are opposed in half of the Co–Co pairs at 2.96 Å and in all at 4.19 Å. The real crystal's pattern can be another.", "The anisotropy is for 0 K, and includes the dipolar energy. We haven't tested the orbital moments against measurements.", "An element's sites are numbered as they come in the structure.", "The remaining notes are on the crystal's structure and ground state.", "r²SCAN puts the magnetic metals Cr, Fe and Co too low in energy beside many of their compounds, so one that has been made can seem unstable, most of all where that element is among its competing phases.", "r²SCAN can give a metal moments that are too large, or that the real one lacks, and can choose the wrong order."], "caution": "The crystal's structure or ground state is in some doubt; see the notes after the results.", "structure": {"cell": {"a": 2.961, "c": 14.755}, "sites": [["Co", "1a", 0, 0, 0], ["Ru", "2g", 0, 0, 0.1941], ["Ru", "2g", 0, 0, 0.3984], ["Al", "1d", 0.5, 0.5, 0.5], ["Al", "2h", 0.5, 0.5, 0.0948], ["Al", "2h", 0.5, 0.5, 0.2964]], "relaxed_in": "r²SCAN", "starting_structure": "a calculated one from the Alexandria database"}, "values": {"anisotropy_constant_MJ_per_m3": 0.061, "anisotropy_energy_meV_per_magnetic_atom": 0.049, "easy_axis": "a", "hard_axis": "b", "direction_is_clear_of_the_k_point_error": true, "orbital_moments_μB": {"spins along a": {"Co": 0.037, "Ru1": 0.004}, "spins along c": {"Co": 0.04, "Ru1": 0.001}}}, "ground_state": {"method": "r²SCAN", "program": "dft", "energy_above_hull_meV_per_atom": 14, "magnetic_order": "antiferromagnetic"}, "notes_on_the_results": {"notes": ["Spin–orbit coupling is added to the collinear state by second variation. In r²SCAN the spin moments within atomic spheres are Co ±0.78 μB.", "The easiest direction is a. Spins along c cost 0.049 meV per magnetic atom more, and along b, the hardest, 0.105. The barrier between the first two is K = 0.061 MJ/m³, to within about 0.013 from the k-points and how they are summed. The order has less symmetry than the crystal, and this is for the domain whose spins are reversed by the shortest step along b and kept by that along a.", "In meV per magnetic atom, the energy along c less that along a is made of +0.043 from spin–orbit coupling in second variation with smearing, +0.005 from removing the smearing and +0.002 from the dipolar fields between the atoms (without a sample's shape). Half the change in each element's spin–orbit energy is Co +0.050, Ru −0.011, Al +0.000. That splits what two elements cause together equally between them, and would add up to the first part if second order were exact.", "Orbital moments are means over a site's atoms, projected on orthogonalised (Löwdin) atomic orbitals, in second variation, and positive where parallel to the atom's spin.", "The dipolar part is summed over the spin density of the run without spin–orbit coupling. It leaves out each atom's field on itself, taking an atom to be all the points that lie nearest to it. With touching spheres as the atoms, it would be +0.001 meV per magnetic atom, in place of +0.002.", "In its projected form, r²SCAN sees the spin density only along the direction that is being tested, so a tilt of the spins away from that direction has no exchange field.", "The finest k-mesh has 1,600 points. The directions' energies are summed on it by tetrahedra, which have no smearing but converge more slowly with the k-mesh. The density, the spin and orbital moments and the elements' shares have a Gaussian smearing of 0.1 eV. The PAW data and the cutoff, of 561 eV, are the defaults of the DFT code.", "The remaining notes are on the crystal's structure and ground state.", "In its magnetic order, a distortion strains the crystal by up to 0.3%, which is averaged out in the structure that is given."]}, "run_times": {"this_property": ["r²SCAN single point (20 atoms, 200 k-points, spin-polarised): 2.1 min on 8 vCPUs (Intel Xeon).", "NumPy and SciPy, dipolar sum over the spin density: 30 s on 8 vCPUs (Intel Xeon).", "r²SCAN single point with force-theorem magnetic anisotropy, continued from the converged state (20 atoms, 200 k-points, 1,600-point k-mesh for the non-self-consistent bands, spin-polarised): 18 min on 8 vCPUs (Intel Xeon).", "Together these used 2.7 vCPU-hours."]}}